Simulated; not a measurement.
{"formula": "SrCa3Au", "space_group": "Cm", "property": "magnetic moments under pressure", "method": {"name": "r²SCAN, from cells of slightly less and more volume with the shape and atoms relaxed, at 0 K", "program": "dft", "known_error": "In our tests of r²SCAN on three strongly magnetic metals, the net moment's fall with pressure was within 12% of the measured one in two of them, but three times too small in YFe₂, and in 29 crystals whose d ln m/d ln V was 1 or more, another meta-GGA found no magnetic order in half, and typically differed by a factor of two in the rest."}, "notes": ["The values leave out spin–orbit coupling."], "caution": "The crystal's structure or ground state is in some doubt; see the notes after the results.", "structure": {"cell": {"a": 13.632, "b": 4.18, "c": 14.139, "beta": 112.7}, "sites": [["Sr", "2a", 0, 0, 0], ["Sr", "2a", 0.124, 0, 0.2881], ["Ca", "2a", 0.1318, 0, 0.6224], ["Ca", "2a", 0.2457, 0, 0.8949], ["Ca", "2a", 0.4427, 0, 0.3823], ["Ca", "2a", 0.4644, 0, 0.7561], ["Ca", "2a", 0.7874, 0, 0.1413], ["Ca", "2a", 0.808, 0, 0.5335], ["Au", "2a", 0.4455, 0, 0.1485], ["Au", "2a", 0.7989, 0, 0.7568]], "relaxed_in": "r²SCAN", "starting_structure": "a calculated one from the Alexandria database"}, "values": {"log_moment_slope_with_log_volume": -0.44, "hydrostatic_bulk_modulus_GPa": 20.5}, "ground_state": {"method": "r²SCAN", "program": "dft", "energy_above_hull_meV_per_atom": 33, "magnetic_order": "ferromagnetic", "kind_of_order_is_decided_in_this_method": false}, "notes_on_the_results": {"notes": ["With 2% less and more volume (steps of 0.02 in ln V), and the shape and atoms relaxed, in the same magnetic order, the pressure changes by +0.44 and −0.38 GPa, which is a bulk modulus of 20.5 GPa. Each 1% of volume changes a by 0.35%, b by 0.11% and c by 0.42%, and the angles too.", "The integral of the spin density's size, which is 0.18 μB per atom, changes by +1.01% when squeezed and by −0.76% when stretched, so d ln m/d ln V is −0.44. The net moment changes by +0.025 and −0.024 μB per formula unit.", "The remaining notes are on the crystal's structure and ground state.", "DFT often gives a metal weak moments that the real one lacks, so this one's may not be real."]}, "run_times": {"this_property": ["r²SCAN relaxation in a fixed cell, 9 runs (10 atoms, 288 k-points, spin-polarised): from 3.9 min (3 steps) to 10 min (4 steps) on 16 vCPUs, summing to 67 min."]}}